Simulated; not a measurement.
{"formula": "AgScCr2O8", "space_group": "I-4m2", "property": "infrared spectrum", "method": {"name": "r²SCAN, from the harmonic vibrations at Γ and the Born charges", "program": "dft", "known_error": "In our tests of r²SCAN on 200 measured infrared and Raman lines of 41 crystals, half of the frequencies were within 1.6% and nine in ten within 7%, soft ones worst, but no intensity was compared with a measurement."}, "notes": ["By symmetry, the optical modes are 4A1 + 2B1, seen in Raman spectra alone; 7B2 + 9E, seen in both Raman and infrared spectra; and 2A2, seen in neither.", "Only a few kinds of bond are examined in naming a mode's motion, so it may also stretch others.", "The lines are at their harmonic, transverse frequencies. Stability away from Γ wasn't calculated. Intensities are areas, averaged over directions and for a mole of the formula as it's written. A relative one has the largest as 100, and is null where symmetry forbids the line. Brackets give the direction of the field that is absorbed. Only the main shares of the kinetic energy are given."], "values": {"infrared_active_lines": 16, "strongest_line_cm-1": 848, "its_intensity_km_per_mol": 4677, "total_intensity_km_per_mol": 10297, "highest_polar_longitudinal_frequency_cm-1": 967, "lines": [{"frequency_cm-1": 56, "symmetry": "A2", "relative_intensity": null, "raman_active": false, "kinetic_energy": "O 100%", "motion": "turns CrO₄ groups"}, {"frequency_cm-1": 94, "symmetry": "E (⊥ c)", "relative_intensity": 0, "raman_active": true, "kinetic_energy": "Ag 47%, O 27%, Cr 18%"}, {"frequency_cm-1": 110, "symmetry": "B2 (∥ c)", "relative_intensity": 0, "raman_active": true, "kinetic_energy": "Ag 61%, Sc 17%"}, {"frequency_cm-1": 116, "symmetry": "E (⊥ c)", "relative_intensity": 0, "raman_active": true, "kinetic_energy": "O 93%", "motion": "turns CrO₄ groups"}, {"frequency_cm-1": 153, "symmetry": "B2 (∥ c)", "relative_intensity": 35, "raman_active": true, "kinetic_energy": "Sc 65%, O 29%", "motion": "stretches Sc–O"}, {"frequency_cm-1": 178, "symmetry": "E (⊥ c)", "relative_intensity": 15, "raman_active": true, "kinetic_energy": "Sc 46%, Cr 23%, O 22%"}, {"frequency_cm-1": 178, "symmetry": "A2", "relative_intensity": null, "raman_active": false, "kinetic_energy": "O 100%", "motion": "turns CrO₄ groups"}, {"frequency_cm-1": 200, "symmetry": "B2 (∥ c)", "relative_intensity": 0, "raman_active": true, "kinetic_energy": "Cr 53%, O 40%", "motion": "shifts CrO₄ groups"}, {"frequency_cm-1": 215, "symmetry": "E (⊥ c)", "relative_intensity": 15, "raman_active": true, "kinetic_energy": "O 42%, Sc 31%, Cr 21%", "motion": "stretches Sc–O"}, {"frequency_cm-1": 219, "symmetry": "E (⊥ c)", "relative_intensity": 0, "raman_active": true, "kinetic_energy": "O 88%", "motion": "turns CrO₄ groups"}, {"frequency_cm-1": 303, "symmetry": "B1", "relative_intensity": null, "raman_active": true, "kinetic_energy": "O 100%", "motion": "bends CrO₄ groups"}, {"frequency_cm-1": 346, "symmetry": "E (⊥ c)", "relative_intensity": 0, "raman_active": true, "kinetic_energy": "O 77%, Cr 23%", "motion": "bends CrO₄ groups"}, {"frequency_cm-1": 360, "symmetry": "A1", "relative_intensity": null, "raman_active": true, "kinetic_energy": "O 100%", "motion": "bends CrO₄ groups"}, {"frequency_cm-1": 365, "symmetry": "B2 (∥ c)", "relative_intensity": 0, "raman_active": true, "kinetic_energy": "O 85%", "motion": "bends CrO₄ groups"}, {"frequency_cm-1": 373, "symmetry": "B1", "relative_intensity": null, "raman_active": true, "kinetic_energy": "O 100%", "motion": "bends CrO₄ groups"}, {"frequency_cm-1": 400, "symmetry": "E (⊥ c)", "relative_intensity": 0, "raman_active": true, "kinetic_energy": "O 83%, Cr 17%", "motion": "bends CrO₄ groups"}, {"frequency_cm-1": 434, "symmetry": "A1", "relative_intensity": null, "raman_active": true, "kinetic_energy": "O 100%", "motion": "bends CrO₄ groups"}, {"frequency_cm-1": 471, "symmetry": "B2 (∥ c)", "relative_intensity": 1, "raman_active": true, "kinetic_energy": "O 74%, Cr 23%", "motion": "bends CrO₄ groups"}, {"frequency_cm-1": 842, "symmetry": "B2 (∥ c)", "relative_intensity": 13, "raman_active": true, "kinetic_energy": "O 66%, Cr 34%", "motion": "stretches Cr–O antisymmetrically"}, {"frequency_cm-1": 848, "symmetry": "E (⊥ c)", "relative_intensity": 100, "raman_active": true, "kinetic_energy": "O 66%, Cr 34%", "motion": "stretches Cr–O antisymmetrically"}, {"frequency_cm-1": 873, "symmetry": "A1", "relative_intensity": null, "raman_active": true, "kinetic_energy": "O 100%", "motion": "stretches Cr–O symmetrically"}, {"frequency_cm-1": 894, "symmetry": "B2 (∥ c)", "relative_intensity": 39, "raman_active": true, "kinetic_energy": "O 63%, Cr 36%", "motion": "stretches Cr–O antisymmetrically"}, {"frequency_cm-1": 904, "symmetry": "E (⊥ c)", "relative_intensity": 0, "raman_active": true, "kinetic_energy": "O 69%, Cr 31%", "motion": "stretches Cr–O antisymmetrically"}, {"frequency_cm-1": 911, "symmetry": "A1", "relative_intensity": null, "raman_active": true, "kinetic_energy": "O 100%", "motion": "stretches Cr–O symmetrically"}]}, "structure": {"cell": {"a": 6.974, "c": 6.085}, "sites": [["Ag", "2a", 0, 0, 0], ["Sc", "2c", 0, 0.5, 0.25], ["Cr", "2b", 0, 0, 0.5], ["Cr", "2d", 0, 0.5, 0.75], ["O", "8i", 0.1965, 0, 0.6505], ["O", "8i", 0.3209, 0, 0.0729]], "relaxed_in": "r²SCAN", "starting_structure": "a calculated one from the Alexandria database"}, "ground_state": {"method": "r²SCAN", "program": "dft", "energy_above_hull_meV_per_atom": 35, "magnetic_order": "none"}, "notes_on_the_results": {"notes": ["The Born charges, as means over directions and each element's atoms, are 0.91 for Ag, 5.01 for Sc, 3.74 for Cr and −1.67 for O. A line's dipole needn't follow from the mean Born charges, since their principal values run from 0.68 to 1.35 for Ag, from 2.95 to 5.24 for Cr and from −4.19 to −0.55 for O.", "The remaining notes are on the crystal's structure and ground state.", "At its size, the gap in r²SCAN is typically 20 to 40% too narrow, by our tests, and can be under half the real one."]}, "run_times": {"this_property": ["r²SCAN DFPT Γ-point phonons, permittivity and Born charges with their ground state (12 atoms, 192 k-points, further k-points of its own for the field's response): 53 s on 16 vCPUs (Intel Xeon)."]}}